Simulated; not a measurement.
{"formula": "KI", "space_group": "Fm-3m", "property": "the electronic and static permittivities, Born charges and optical vibrations at Γ", "method": {"name": "the dielectric response, starting from the crystal as relaxed in PBE+D3", "program": "our DFT code", "run_in": "PBE+D3", "as_run": ["Our DFT code calculated the response to a field and the vibrations at Γ by perturbation theory in PBE+D3, for the relaxed crystal."], "by_quantity": ["birefringence: PBE+D3, of the electrons alone, at long wavelengths; in size", "refractive index: PBE+D3, of the electrons alone, at long wavelengths"], "in_general": "Perturbation theory gives the electronic permittivity and, except in most magnets, the Born charges. Where it can't take the ground state's functional, another stands in. Harmonic vibrations give the ions' part. Against measurements, r²SCAN's electronic permittivity was typically 5% off (HSE06's 2%), at worst 31% high or 66% low, and the top frequency 3%. Across 120 crystals, r²SCAN's static permittivity was typically 4% off below 20, and 21% above. Our DFT code gives the electrons' response and force constants. A repeat uses VASP. Our own scripts take slopes where runs give only forces or Berry phases, impose symmetry and sum rules, find the modes, and apply Gonze and Lee's formulas."}, "notes": ["Our DFT code calculated the response to a field and the vibrations at Γ by perturbation theory in PBE+D3, for the relaxed crystal."], "structure": {"cell": {"a": 7.005}, "sites": [["K", "4a", 0, 0, 0], ["I", "4b", 0.5, 0.5, 0.5]], "relaxed_in": "PBE+D3", "starting_structure": "a measured one from the Crystallography Open Database"}, "values": {"electronic_permittivity": 2.91, "static_permittivity": 5.1, "refractive_index": 1.707, "birefringence": 0, "lowest_optical_vibration_at_Γ_in_cm⁻¹": 105, "highest_vibration_at_Γ_without_the_longitudinal_shift_in_cm⁻¹": 105, "highest_vibration_at_Γ_with_the_longitudinal_shift_in_cm⁻¹": 140}, "notes_on_the_results": {"notes": ["Electronic permittivity ε∞, with the ions held: 2.91. Well below the gap and above the vibrations, the mean gives a refractive index of 1.707.", "Born charges in e, as means over directions: K +1.13, I −1.13.", "Static permittivity, with the ions free and the cell held: 5.14. The ions' part comes from the vibration at 105 cm⁻¹, whose kinetic energy is 76% K and 24% I.", "Optical vibrations at Γ, without the longitudinal shift, in cm⁻¹: 105* (×3). Those marked * are infrared-active. With the field that a long polar wave brings, the highest frequency in any direction is 140 cm⁻¹."]}, "run_times": {"this_calculation": ["Our DFT code, PBE+D3 DFPT Γ-point phonons, permittivity and Born charges with their ground state (2 atoms, 5×5×5 k-mesh, 6×6×6 k-mesh for the field's response in a reduced basis): 28 s on 4 vCPUs (Intel Xeon)."]}}